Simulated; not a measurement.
{"formula": "Fe3BO6", "space_group": "Pnma", "property": "altermagnetism and spin splitting", "method": {"name": "r²SCAN+U (U = 2.5 eV on Fe)", "program": "dft", "known_error": "Its classing of a given order agreed with a second analysis for all 137 antiferromagnets in our tests, and r²SCAN overstated the largest splitting by 40% in the one metal that we set against photoemission (Yang et al., arXiv:2405.12575)."}, "notes": ["A mean splitting is over a k-mesh with points where symmetry allows no splitting, which in our tests made it typically 5% too low, and can hide most of a small one.", "The search can miss an order that alternates from cell to cell, which would be no altermagnet. In our tests on 166 altermagnets that such a search had put below all other sorts of order, a missed one cut that lead by over 25% in a quarter of them, and lay below the altermagnet in two.", "The remaining notes are on the crystal's structure and ground state.", "In our tests on oxides, the gap in r²SCAN with a U missed measured ones by 0.5 eV on average, and was about as often too wide as too narrow.", "r²SCAN+U can choose the wrong magnetic order, or give one to a crystal that really has none."], "structure": {"cell": {"a": 10.06, "b": 8.549, "c": 4.474}, "sites": [["Fe", "4c", 0.0874, 0.25, 0.0256], ["Fe", "8d", 0.1288, 0.5646, 0.5195], ["B", "4c", 0.2827, 0.25, 0.5894], ["O", "4c", 0.2814, 0.25, 0.2684], ["O", "4c", 0.4189, 0.25, 0.7249], ["O", "8d", 0.0348, 0.0824, 0.2656], ["O", "8d", 0.2148, 0.1119, 0.7342]], "relaxed_in": "r²SCAN+U (U = 2.5 eV on Fe)", "starting_structure": "a measured one from the Crystallography Open Database"}, "values": {"is_altermagnet": true, "largest_spin_moment_within_a_sphere_μB": 3.89, "wave_type": "d", "mean_splitting_in_the_top_1_eV_of_filled_states_eV": 0.022, "mean_splitting_in_the_bottom_1_eV_of_empty_states_eV": 0.006, "largest_splitting_in_those_filled_states_eV": 0.128, "is_clearly_below_other_sorts_of_order": true, "best_other_order_less_best_altermagnet_meV_per_magnetic_atom": 7.6}, "ground_state": {"method": "r²SCAN+U", "program": "dft", "energy_above_hull_meV_per_atom": 3, "magnetic_order": "antiferromagnetic"}, "notes_on_the_results": {"notes": ["In the calculated order, spins are parallel out to 3.27 Å, and opposed in all of the Fe1–Fe2 pairs at 3.37 Å and in all of the Fe2–Fe2 pairs at 3.49 Å. An element's sites are numbered as they come in the structure. The real crystal's pattern can be another.", "It is an altermagnet, of d-wave type. No translation or inversion takes one spin's atoms to the other's, but a twofold screw rotation does. So the two spins' bands are split, with a sign that changes across two surfaces through Γ. Of the orders that were searched, the best that isn't an altermagnet lies 7.6 meV per Fe higher. That compares the best order of each sort on the structure and k-points of the search's rougher runs, and so leaves out what each gains by relaxing.", "The splittings leave out spin–orbit coupling, and are between each band and the same band of the other spin at its k-point. The largest splitting found in the top 1 eV of the filled states is 0.13 eV, between −0.87 and −0.74 eV from the valence top, at a point near k = (0.33, 0.5, 0.17). Bands are paired in order of energy, which understates a splitting where they cross. Here k is in the reciprocal axes of the conventional cell."]}}